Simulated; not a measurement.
{"fragment": "cyclo[C(CH2CH3)(SiCl)CHCHCHCH]", "formula": "SiC7H9Cl", "face": "NiSi₂(111)", "about": "Part of a network of reactions for the thermal atomic layer deposition of NiSi2 on itself. The slab was cut from the crystal at rev-vdW-DF2's lattice (a = 5.437 Å), and is 10.9 Å thick, with its lowest 50% of atoms held and Si outermost. In rev-vdW-DF2 it had the lowest surface energy of 18 endings of 9 low-index faces that aren't polar, each in its smallest cell, at chemical potentials midway between those of the film's equilibria with its two neighbouring solids. In rev-vdW-DF2's tests of this slab with Cl, CO and an adatom, a finer k-mesh than the energies' moved an energy of adsorption by up to 0.02 eV (2.5%), a wider cell (where the site was the same) by 0.009 eV (1.1%), and more held layers by 0.01 eV (1.2%), where the percentages are of those energies' mean size.", "method": "Plane-wave PAW DFT. rev-vdW-DF2 made the structures and vibrations, from starts that learned potentials proposed, and r²SCAN+rVV10, optB88-vdW and RPBE are single points on those structures. optB88-vdW is close kin to rev-vdW-DF2, so their agreement shows little, and RPBE has no dispersion, so it binds large fragments too weakly. A star marks what is adsorbed. Each fragment is alone in its cell on a clean face, where a film that grows is crowded and rough. Energies are electronic, with no zero-point energy unless they say so. The slab is Ni36Si72, with its lowest 54 atoms held, in a cell of 1.15 nm² by 30 Å, with a dipole correction. Its k-mesh is 2×2 shifted for structures and 3×3 shifted for energies, which are extrapolated from a Gaussian smearing of 0.2 eV. Each energy had a search for lower electronic states. rev-vdW-DF2's also tested for a magnet, and the other methods have spin only where it found one. Free molecules and solids were relaxed in rev-vdW-DF2 too, in cells and meshes of their own, and each method has one cutoff for them and the slab. Atoms count as bonded within 1.22 times the sum of their covalent radii plus 0.1 Å, and hollows of different stacking aren't told apart. Wavenumbers are with the slab held still, so by the reduced mass the stretch of a bond to one of its atoms is too low, by up to about half where that atom is much the lighter.", "search": "The learned potential PET-MAD relaxed 112 starts, which were made by docking it at random sites. It then tried 96 changes to the lowest. Another learned potential relaxed 144 more starts. DFT relaxed 5 of the proposed structures.", "known_errors": ["Against 9 binding energies of H, O and small molecules on Ru, Rh and Ir, derived from measurements, the mean absolute error was 0.33 eV (29% of the mean size) in rev-vdW-DF2, 0.49 (43%) in r²SCAN+rVV10, 0.33 (29%) in optB88-vdW and 0.29 (25%) in RPBE. In rev-vdW-DF2, all of them were too strong. RPBE's error is mostly that of NH₃ and two alkanes, which it binds too weakly or not at all. In rev-vdW-DF2, 7 differences between them of over 0.2 eV (0.61 on average) were 25% off, and 100% had the right sign. So rev-vdW-DF2 missed our pass mark (0.2 eV and 25%, with differences under 50% off and 85% right in sign). Trends between faces are barely tested. No measured case had a halogen, a precursor or a large ligand, or was on Mo or a compound.", "A random 75 early fragments were searched again, about three times as hard and from another seed. In rev-vdW-DF2 that found a state over 0.1 eV lower (3% of a mean formation energy) in 6 of them, by at most 0.8 eV. The larger ones among them had had about 50 to 65 starts on PET-MAD, where later ones have 112."], "first_starts_that_became_something_else_on_PET-MAD": {"[CH3][CH2][C]12[CH][CH][CH][CH]1[Si]2[Cl]*": 20, "cyclo[C(CH2CH3)CH(SiCl)CHCHCH]*": 8, "cyclo[C(CH2CH3)(Si)CHCHCHCH]* + Cl*": 3, "(EtCp)* + SiCl*": 2, "others": 8}, "formation_energy_eV": {"reaction": "7 CH4(g) + SiH4(g) + HCl(g) → cyclo[C(CH2CH3)(SiCl)CHCHCHCH]* + 12 H2(g)", "rev-vdW-DF2": 5.09, "r²SCAN+rVV10": 5.88, "optB88-vdW": 5.03, "RPBE": 7.63, "range": "2.60 eV, 44% of their mean size (0.85 eV without RPBE)", "signs": "agree"}, "in_rev-vdW-DF2": {"bonded": "Si to 1 Ni and 2 Si; C to 1 Si (×2)", "bonds_to_the_slab_Å": {"Si9–Si(s)": [2.39, 2.55], "Si9–Ni(s)": [2.41], "C11–Si(s)": [1.96], "C13–Si(s)": [2.01]}, "own_bonds_Å": {"C1–C5": 1.53, "C5–C8": 1.55, "C8–Si9": 1.95, "Si9–Cl10": 2.12, "C8–C11": 1.55, "C11–C13": 1.59, "C13–C15": 1.49, "C8–C17": 1.5, "C15–C17": 1.34}, "bader_charge_e": -0.97, "bader_charges_e": {"C1": 0.03, "C5": 0.05, "C8": -0.56, "Si9": 1.35, "Cl10": -0.74, "C11": -0.58, "C13": -0.51, "C15": -0.04, "C17": -0.06}, "work_function_eV": {"clean": 4.74, "with_it": 4.42}, "d_band_centre_of_the_bonded_atoms_when_clean_eV": -2.67, "largest_move_of_a_slab_atom_Å": 0.27, "poses_and_their_eV_above_it_on_the_structures_mesh": [["Si to 1 Ni and 2 Si; C to 1 Si (×2)", 0.0], ["Si to 1 Ni and 2 Si; C to 1 Si (×2)", 0.16], ["Si to 1 Ni and 1 Si; C to 1 Si (×2)", 0.29], ["Si to 1 Ni and 2 Si; C to 1 Si (×2)", 0.31]], "structure_Å": "C1 0.00 0.00 4.68; H2 0.98 -0.27 4.26; H3 0.14 0.89 5.31; H4 -0.32 -0.83 5.33; C5 -1.05 0.26 3.60; H6 -1.20 -0.65 2.99; H7 -2.02 0.47 4.08; C8 -0.69 1.43 2.64; Si9 -2.23 1.82 1.52; Cl10 -3.77 2.48 2.82; C11 0.57 1.16 1.78; H12 1.16 0.36 2.26; C13 1.45 2.48 1.85; H14 2.48 2.22 2.16; C15 0.75 3.30 2.87; H16 1.13 4.27 3.20; C17 -0.39 2.74 3.31; H18 -1.07 3.19 4.04; Ni(s) -1.78 1.39 -0.81; Si(s) -3.71 0.29 0.11; Si(s) -1.85 3.67 0.06; Si(s) 0.21 0.40 0.01; Si(s) 1.89 3.43 0.13"}, "run_times": ["a search for a fragment's poses with the learned potential PET-MAD (126 atoms): 1,682 s on 16 vCPUs (Intel Xeon).", "relaxations with a learned potential, and not DFT (126 atoms): 26 s on one shared H100.", "rev-vdW-DF2 relaxation of a slab, 6 runs (108 to 126 atoms): 33 to 436 s each on 16 vCPUs (AMD EPYC, Intel Xeon).", "rev-vdW-DF2 single point on a slab, with a search for lower electronic states, 3 runs (108 to 126 atoms): 26 to 361 s each on 16 vCPUs (AMD EPYC).", "r²SCAN+rVV10 single point on a slab, with a search for lower electronic states, 2 runs (108 to 126 atoms): 154 to 171 s each on 16 vCPUs (AMD EPYC).", "optB88-vdW single point on a slab, with a search for lower electronic states, 2 runs (108 to 126 atoms): 47 to 69 s each on 16 vCPUs (AMD EPYC).", "RPBE single point on a slab, with a search for lower electronic states, 2 runs (108 to 126 atoms): 34 to 74 s each on 16 vCPUs (AMD EPYC).", "rev-vdW-DF2 force constants of an adsorbate by finite differences in the DFT code, 3 runs (126 atoms): 757 to 1,221 s each on 16 vCPUs (AMD EPYC, Intel Xeon)."]}